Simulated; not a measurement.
{"formula": "GaAl2N3", "space_group": "Cm", "property": "point defect", "of": {"defect": "Mg on Ga's site", "site": ["Ga", "2a", 0.3325, 0, 0.6641]}, "method": {"name": "DD-RSH-CAM supercell at one k-point, with the atoms held where r²SCAN left them after a search in PBEsol, and corrected for its size", "program": "VASP 6.6.1, with our DFT code for the band gap and the permittivities, and pydefect 0.10.1 for the correction", "known_error": "Four deep acceptors' levels were 0.4 to 1.2 eV deeper than measured."}, "notes": ["VASP then ran DD-RSH-CAM on four of the defect's structures and on the perfect cell, with the atoms held. Those are the states that were stable in r²SCAN or might become so, and the hybrid hasn't tested any other charge. The valence-band top is the perfect cell's highest level, moved by r²SCAN's step from its k-point to the true top, and the gap of 5.4 eV is DD-RSH-CAM's by our DFT code. DD-RSH-CAM's share of exact exchange falls from 100% at short range to 22% at long range, which is the inverse of the crystal's electronic permittivity, and is half way between at 0.3 Å.", "Only the nearest neighbours are listed, so longer bonds may be left out.", "The remaining notes are on the crystal's structure and ground state.", "The gap in r²SCAN is typically 20 to 30% too narrow, by our tests."], "values": {"host_band_gap_eV": 5.42, "stable_charges": [0, -1], "further_charges_may_be_stable": true, "transition_levels": [{"charges": "0/-1", "above_valence_band_eV": 1.14, "below_conduction_band_eV": 4.27}]}, "structure": {"cell": {"a": 11.475, "b": 3.131, "c": 7.414, "beta": 104.81}, "sites": [["Ga", "2a", 0, 0, 0], ["Ga", "2a", 0.3325, 0, 0.6641], ["Al", "2a", 0.0556, 0, 0.6086], ["Al", "2a", 0.3866, 0, 0.2773], ["Al", "2a", 0.6655, 0, 0.3325], ["Al", "2a", 0.7208, 0, 0.945], ["N", "2a", 0.1281, 0, 0.8691], ["N", "2a", 0.1785, 0, 0.4785], ["N", "2a", 0.4621, 0, 0.5367], ["N", "2a", 0.5144, 0, 0.1574], ["N", "2a", 0.7913, 0, 0.2067], ["N", "2a", 0.8451, 0, 0.8202]], "relaxed_in": "r²SCAN", "starting_structure": "a calculated one from the Materials Project"}, "ground_state": {"method": "r²SCAN", "program": "our DFT code", "energy_above_hull_meV_per_atom": 6, "magnetic_order": "none"}, "notes_on_the_results": {"notes": ["Charges from +1 to −1 were calculated, in a supercell of 96 atoms whose images lie 9.7 Å apart. There, at one mean-value k-point, away from Γ, VASP relaxed eight defect structures with PBEsol, and then, with r²SCAN, the best at each charge that the defect held. A relaxation stops, often at its first step in the second functional, once it is predicted to gain under 4 meV more in the first or 8 meV in the second, and that gain is counted. One that runs out of steps may have up to 50 meV left. The size correction (after Kumagai and Oba) uses a static permittivity of 8.3 to 9.5 by axis. Of two sites it is on the one that is lowest at a charge of −1, by 0.02 eV in PBEsol. Its other charges were started only there, and on another site its levels may differ.", "As the Fermi level rises through the gap, the defect's charge goes from 0 to −1. (0/−1) lies 1.14 eV above the valence-band top and 4.27 eV below the conduction-band bottom. No positive state was found to be stable in the gap (but no starting structure put a second hole into the first one's distortion).", "Counting from the valence-band top, the study from r²SCAN's energies, in HSE06's gap of 4.7 eV, has (0/−1) at 0.94 eV. That puts (0/−1) 3.74 eV below HSE06's conduction-band bottom. That study's energy at a charge of 0 isn't plain r²SCAN's, whose self-interaction tends to spread a carrier. The trapped hole's energy is taken from its orbital, as calculated in the same structure without that carrier.", "At a charge of −1, it has 4 N at 2.01 to 2.05 Å, where Ga had 4 N at 1.93 to 1.96 Å. At a charge of 0, with one unpaired electron and 51% of the atoms' spin on one N, it has 4 N at 2.00 to 2.09 Å, where Ga had 4 N at 1.93 to 1.96 Å.", "With self-interaction taken out, the study in r²SCAN traps a hole 0.94 eV from the valence-band top, at a charge of 0. Methods can differ by half an eV or more on such a carrier, even on one structure."]}, "run_times": {"this_property": ["Our DFT code, r²SCAN DFPT permittivity and Born charges with their ground state (12 atoms, 81 k-points, further k-points of its own for the field's response): 15 s on 4 vCPUs (AMD EPYC).", "Our DFT code, RPA@r²SCAN dielectric matrix at one q-point with its ground state (12 atoms, 9 k-points, 1,156 empty bands, 150 eV screening cutoff): 21 s on 16 vCPUs (AMD EPYC).", "Our DFT code, DD-RSH-CAM single point (12 atoms, 48 k-points): 32 s on 16 vCPUs (AMD EPYC).", "Our DFT code, r²SCAN single point (12 atoms, 81 k-points): 15 s on 4 vCPUs (AMD EPYC 7R13).", "Our DFT code, HSE06 single point (12 atoms, 48 k-points): 28 s on 16 vCPUs (AMD EPYC).", "Our DFT code, r²SCAN single point with band energies (12 atoms, 162 k-points, bands at 4 k-points): 13 s on 4 vCPUs (AMD EPYC).", "Our DFT code, r²SCAN DFPT Γ-point phonons, permittivity and Born charges with their ground state (12 atoms, 81 k-points, further k-points of its own for the field's response): 54 s on 4 vCPUs (Intel Xeon 6975P-C).", "pydefect, finite-size charge corrections, 16 runs: 2 to 5 s each on 4 vCPUs (AMD EPYC), summing to 46 s.", "Its runs, timed or not, include those on the perfect crystal, and the semilocal search for the defect's structures."]}}